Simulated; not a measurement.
{"material": "amorphous Ti₀.₇Zr₀.₃O₂ on GaN", "family": "amorphous insulators on GaN and silicon carbide", "design": {"channel": "GaN", "host": "Ti", "guest": "Zr", "share": 0.3, "nitrogen": 0}, "what": "one cell of amorphous Ti₀.₇Zr₀.₃O₂", "formula": "Ti24Zr10O68", "method": "Quenched from the melt with the learned potential PET-MAD, which also gave the vibrations, and relaxed with its cell in r²SCAN (our DFT code). The gap with vibrations is from one snapshot, so its difference from the gap at rest is noisy. A gap is at Γ. It passes over one filled level for every 20 anions, and up to as many empty ones that are spread over fewer than ten atoms. The number of empty levels that are passed over is 1 in r²SCAN, 0 in HSE06, and in dielectric-dependent PBE0 0 at rest and 2 in the snapshot. So those four gaps may not all end on the same level. With no empty level passed over in each, and the same filled ones, the gaps would be 3.39, 4.59, 4.98 and 4.50 eV. Our DFT code is version 0.2.0, and VASP is version 6.6.1, in our patched build r10. PET-MAD gives forces in two ways, as the gradient of its energy and by a quicker direct prediction, which needn't agree with it. This cell was quenched with the gradient, and the glasses in the method's own check against measurements with the direct forces. The optical permittivity is from r²SCAN in VASP.", "check_against_measurements": {"summary": "Barriers for holes were compared with 18 photoemission values from three groups, mostly of simple oxides on GaN. A change of insulator within one group's values was 0.63 eV off, against 1.03 eV for predicting no change, but among the metal oxides alone it was hardly better than predicting no change. Barriers for electrons failed the same check (1.6 eV off, no better than no change), and oxynitrides, the interface's own dipole and the other properties are unchecked.", "properties": {"barrier for holes": {"bar": "missed, with an error in a change of 0.63 eV, where 0.5 was allowed and predicting no change gives 1.03", "least_change_taken_as_resolved": "0.65 eV"}}, "failed": {"barrier for electrons": "an error in a change of 1.63 eV, against a bar of 0.50 and 1.60 for predicting no change"}}, "known_limit": "Against 12 measured cases on GaN and SiC, ten of this method's conduction edges were within about 0.8 eV, as often high as low. MgO's was about 3 eV too low, and that of an oxide of Al and Ti 1.5 eV too high. So a change in the barrier for electrons between insulators was no better than predicting none.", "caveats": ["By our own rule, a cell is partly crystallised if its cations' strongest Bragg peak is over half a perfect crystal's. Glassy ones have 0.15 to 0.4 of it, and some lie between.", "The hybrid's gaps of these glasses can miss those of real films by about 2 eV either way. Silica's is 9.9 eV against a measured 8.9 (Afanas'ev and Stesmans, 2000), and MgO's barriers on GaN are 2.3 eV for holes and 0.1 for electrons, against a measured 1.2 and 2.8 (Supardan and colleagues, 2019)."], "quench_ps": 14.1, "partly_crystallised": false, "density_g_cm3": 4.022, "optical_permittivity_zz": 4.732, "gap_ev": {"r2scan": 3.44, "hse06": 4.587, "dielectric_dependent_pbe0": 4.98, "dielectric_dependent_pbe0_with_vibrations": 4.653}, "cations": {"Ti": {"anions_around": 5.333, "median_bond_angstrom": 1.917}, "Zr": {"anions_around": 6.5, "median_bond_angstrom": 2.13}}, "largest_force_left_ev_angstrom": 0.044, "structure_from_learned_potential": {"lattice_angstrom": [[10.97, 0.0, 0.0], [0.0, 10.97, 0.0], [0.0, 0.0, 10.97]], "sites_fractional": [["O", 0.4322, 0.9329, 0.0162], ["Ti", 0.531, 0.5671, 0.1218], ["Ti", 0.7101, 0.8606, 0.7908], ["Ti", 0.5471, 0.2356, 0.4884], ["O", 0.0022, 0.2951, 0.1414], ["O", 0.7602, 0.5174, 0.7664], ["O", 0.1886, 0.632, 0.295], ["Ti", 0.0584, 0.8479, 0.1314], ["Ti", 0.2615, 0.6455, 0.4522], ["Zr", 0.5657, 0.1946, 0.8138], ["O", 0.3912, 0.6553, 0.0844], ["O", 0.0097, 0.0334, 0.1129], ["Ti", 0.4432, 0.9407, 0.5072], ["Zr", 0.3939, 0.4286, 0.7029], ["O", 0.4263, 0.2825, 0.3856], ["O", 0.6358, 0.067, 0.2584], ["O", 0.1724, 0.8128, 0.4462], ["O", 0.0113, 0.3921, 0.7732], ["Ti", 0.0905, 0.471, 0.9117], ["O", 0.7318, 0.2533, 0.7514], ["Zr", 0.3392, 0.0215, 0.1452], ["Ti", 0.7927, 0.6357, 0.6039], ["O", 0.5539, 0.0704, 0.4976], ["O", 0.238, 0.331, 0.7092], ["O", 0.5718, 0.6174, 0.6121], ["O", 0.6145, 0.5481, 0.9842], ["O", 0.226, 0.3946, 0.2541], ["O", 0.7269, 0.5719, 0.4434], ["O", 0.1654, 0.1057, 0.7486], ["Ti", 0.9358, 0.1035, 0.4924], ["O", 0.293, 0.0059, 0.5311], ["O", 0.8678, 0.9412, 0.822], ["Zr", 0.5462, 0.656, 0.4251], ["O", 0.7814, 0.7292, 0.8869], ["O", 0.4583, 0.1719, 0.1521], ["O", 0.4099, 0.313, 0.8541], ["O", 0.9334, 0.6734, 0.6972], ["Ti", 0.0898, 0.1709, 0.0345], ["O", 0.9659, 0.5831, 0.9342], ["O", 0.0148, 0.9677, 0.5662], ["O", 0.5672, 0.8384, 0.4162], ["O", 0.3716, 0.9697, 0.3261], ["Ti", 0.8267, 0.397, 0.4351], ["O", 0.0846, 0.0924, 0.385], ["O", 0.0766, 0.856, 0.7482], ["O", 0.8876, 0.7165, 0.4749], ["Ti", 0.2094, 0.9674, 0.392], ["O", 0.2314, 0.1762, 0.2161], ["O", 0.1904, 0.9192, 0.209], ["Ti", 0.8855, 0.0122, 0.9909], ["O", 0.9388, 0.1611, 0.6476], ["O", 0.1353, 0.7744, 0.9921], ["Zr", 0.0885, 0.2688, 0.3148], ["O", 0.1183, 0.3469, 0.4729], ["O", 0.4377, 0.4315, 0.1599], ["O", 0.4838, 0.8954, 0.6612], ["O", 0.6217, 0.6318, 0.2449], ["O", 0.8992, 0.4685, 0.2981], ["O", 0.8913, 0.4479, 0.5785], ["Ti", 0.3687, 0.2912, 0.2337], ["O", 0.9841, 0.1276, 0.9065], ["O", 0.752, 0.0701, 0.0536], ["O", 0.5116, 0.2957, 0.6413], ["O", 0.9889, 0.7438, 0.2317], ["O", 0.6189, 0.0074, 0.8257], ["Ti", 0.2685, 0.2096, 0.8387], ["Ti", 0.7748, 0.5685, 0.9394], ["Ti", 0.8587, 0.3977, 0.1342], ["Zr", 0.111, 0.4444, 0.6171], ["O", 0.2331, 0.0965, 0.9921], ["O", 0.7641, 0.8356, 0.2735], ["Ti", 0.6874, 0.9519, 0.3585], ["Zr", 0.8291, 0.6666, 0.2862], ["O", 0.5632, 0.7807, 0.8348], ["Ti", 0.4524, 0.9331, 0.8516], ["O", 0.7303, 0.3114, 0.1818], ["Ti", 0.0226, 0.0373, 0.7324], ["O", 0.6813, 0.3177, 0.4499], ["O", 0.8169, 0.5649, 0.1138], ["Ti", 0.2758, 0.544, 0.1953], ["O", 0.8019, 0.0203, 0.4575], ["O", 0.7321, 0.7921, 0.6454], ["Ti", 0.8391, 0.3703, 0.7761], ["O", 0.3347, 0.8098, 0.8146], ["O", 0.1156, 0.6159, 0.5433], ["O", 0.1752, 0.5657, 0.8082], ["O", 0.1571, 0.3064, 0.9445], ["O", 0.6026, 0.2372, 0.9783], ["O", 0.8376, 0.3909, 0.9539], ["Zr", 0.2853, 0.6726, 0.9273], ["O", 0.1942, 0.534, 0.0421], ["O", 0.9169, 0.8492, 0.027], ["O", 0.9122, 0.2514, 0.3977], ["Ti", 0.4692, 0.7219, 0.7004], ["Zr", 0.9758, 0.7601, 0.8689], ["Ti", 0.6432, 0.1763, 0.1261], ["O", 0.3037, 0.5057, 0.5633], ["O", 0.4, 0.0895, 0.8099], ["O", 0.3875, 0.7395, 0.5286], ["O", 0.3984, 0.586, 0.346], ["O", 0.4101, 0.5886, 0.7989], ["Zr", 0.0313, 0.7819, 0.5734]]}, "structure_after_r2scan": {"lattice_angstrom": [[11.316, 0.157, -0.007], [0.157, 10.579, -0.294], [-0.007, -0.294, 10.87]], "sites_fractional": [["O", 0.3799, 0.8867, 0.0024], ["Ti", 0.5328, 0.548, 0.1108], ["Ti", 0.6921, 0.8382, 0.7979], ["Ti", 0.5759, 0.2223, 0.4837], ["O", 0.0167, 0.2978, 0.1438], ["O", 0.7814, 0.4675, 0.7699], ["O", 0.1906, 0.6298, 0.2839], ["Ti", 0.0506, 0.8639, 0.1313], ["Ti", 0.2603, 0.6523, 0.4428], ["Zr", 0.5615, 0.1939, 0.825], ["O", 0.3975, 0.6455, 0.0853], ["O", 0.0009, 0.0439, 0.0993], ["Ti", 0.4454, 0.9306, 0.5047], ["Zr", 0.4105, 0.4344, 0.6791], ["O", 0.4627, 0.3035, 0.3946], ["O", 0.6383, 0.1074, 0.2969], ["O", 0.18, 0.828, 0.4547], ["O", 0.0202, 0.401, 0.7657], ["Ti", 0.0924, 0.4869, 0.9019], ["O", 0.7333, 0.2157, 0.7831], ["Zr", 0.3364, 0.0031, 0.1526], ["Ti", 0.8161, 0.6425, 0.5781], ["O", 0.5662, 0.051, 0.506], ["O", 0.2486, 0.3434, 0.6953], ["O", 0.5222, 0.5709, 0.6024], ["O", 0.6231, 0.5266, 0.9737], ["O", 0.2381, 0.3772, 0.2353], ["O", 0.7252, 0.5706, 0.4408], ["O", 0.168, 0.1156, 0.7534], ["Ti", 0.9325, 0.1195, 0.4901], ["O", 0.3095, 0.0294, 0.528], ["O", 0.8397, 0.9315, 0.8256], ["Zr", 0.5427, 0.6423, 0.42], ["O", 0.776, 0.7127, 0.8814], ["O", 0.4586, 0.1491, 0.1579], ["O", 0.4159, 0.3303, 0.8426], ["O", 0.939, 0.6834, 0.6883], ["Ti", 0.0805, 0.1806, 0.0221], ["O", 0.962, 0.5842, 0.9414], ["O", 0.0149, 0.987, 0.5683], ["O", 0.5791, 0.827, 0.4198], ["O", 0.3777, 0.9347, 0.3249], ["Ti", 0.8295, 0.4043, 0.4261], ["O", 0.0769, 0.0881, 0.3857], ["O", 0.0639, 0.876, 0.7541], ["O", 0.8874, 0.7397, 0.4672], ["Ti", 0.2202, 0.9843, 0.3948], ["O", 0.2668, 0.1542, 0.2924], ["O", 0.1833, 0.923, 0.2134], ["Ti", 0.8705, 0.0143, 0.9834], ["O", 0.9334, 0.1912, 0.6519], ["O", 0.1257, 0.789, 0.9904], ["Zr", 0.1052, 0.263, 0.3164], ["O", 0.1263, 0.3498, 0.4727], ["O", 0.4451, 0.4136, 0.158], ["O", 0.479, 0.8966, 0.6673], ["O", 0.6129, 0.6161, 0.2404], ["O", 0.9041, 0.4827, 0.2941], ["O", 0.9079, 0.4752, 0.5532], ["Ti", 0.3822, 0.2802, 0.2519], ["O", 0.9679, 0.1335, 0.8921], ["O", 0.7431, 0.0672, 0.0685], ["O", 0.526, 0.2774, 0.6414], ["O", 0.981, 0.7577, 0.2301], ["O", 0.5978, 0.9962, 0.8494], ["Ti", 0.2737, 0.24, 0.8237], ["Ti", 0.7767, 0.546, 0.9287], ["Ti", 0.8639, 0.3987, 0.1392], ["Zr", 0.1126, 0.4655, 0.616], ["O", 0.2206, 0.1084, 0.044], ["O", 0.7484, 0.8473, 0.2605], ["Ti", 0.6828, 0.9627, 0.3697], ["Zr", 0.8301, 0.6796, 0.272], ["O", 0.5465, 0.7647, 0.8333], ["Ti", 0.4379, 0.9324, 0.8457], ["O", 0.7363, 0.3203, 0.1932], ["Ti", 0.0297, 0.0543, 0.7342], ["O", 0.7114, 0.304, 0.4809], ["O", 0.8134, 0.5649, 0.1095], ["Ti", 0.2847, 0.5366, 0.1847], ["O", 0.8089, 0.0227, 0.4579], ["O", 0.7071, 0.7613, 0.6461], ["Ti", 0.8576, 0.3154, 0.7887], ["O", 0.3214, 0.8074, 0.786], ["O", 0.1078, 0.6262, 0.5196], ["O", 0.1527, 0.6024, 0.8042], ["O", 0.1604, 0.3119, 0.9332], ["O", 0.5923, 0.2468, 0.9957], ["O", 0.8576, 0.3675, 0.9629], ["Zr", 0.2881, 0.6969, 0.9346], ["O", 0.2065, 0.5442, 0.0292], ["O", 0.9078, 0.8518, 0.026], ["O", 0.9241, 0.2578, 0.3848], ["Ti", 0.4491, 0.7147, 0.6963], ["Zr", 0.9711, 0.7579, 0.866], ["Ti", 0.6417, 0.185, 0.1387], ["O", 0.2919, 0.5244, 0.5628], ["O", 0.3905, 0.0972, 0.8314], ["O", 0.3924, 0.7474, 0.5183], ["O", 0.3926, 0.5805, 0.3404], ["O", 0.3922, 0.5852, 0.8025], ["Zr", 0.0362, 0.7971, 0.571]]}, "run_times": ["r²SCAN and HSE06 on the channel's crystal in our DFT code (4 atoms): 11 s on 16 vCPUs (Intel Xeon).", "melt and quench of the insulator on the channel with PET-MAD, 10 runs (285 atoms): 976 to 1,726 s each on 16 vCPUs (AMD EPYC, Intel Xeon).", "r²SCAN relaxation of the stack in our DFT code, 10 runs (375 atoms): 345 to 921 s each on 16 vCPUs (AMD EPYC, Intel Xeon).", "melt, quench and vibrations of the glass with PET-MAD, on its energy's gradient, 6 runs (102 atoms): 3,363 to 4,327 s each on 4 vCPUs (AMD EPYC).", "r²SCAN relaxation of the glass in our DFT code, 6 runs (102 atoms): 132 to 402 s each on 16 vCPUs (AMD EPYC).", "levels of the glass in our DFT code, once with HSE06 and twice with dielectric-dependent PBE0, 6 runs (102 atoms): 235 to 548 s each on 16 vCPUs (AMD EPYC)."]}